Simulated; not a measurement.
{"formula": "YMgAlSe4", "space_group": "Imma", "property": "point defect", "of": {"defect": "N on Se's site", "site": ["Se", "8h", 0, 0.0065, 0.7524]}, "method": {"name": "r²SCAN+rVV10 supercell at one k-point, searched from several starting structures in PBEsol, corrected for its size, and set against HSE06's band edges", "program": "VASP 6.6.1, with our DFT code for the band edges and the permittivity, and pydefect 0.10.1 for the correction", "known_error": "Twenty-four acceptors' levels were 0.26 eV from measured ones on average, and mostly too deep, and localised holes were up to 0.8 eV too deep; formation energies were 0.5 eV off for Schottky and Frenkel pairs, nearly all in halides, and a like calculation of neutral oxygen vacancies was 0.8 eV off."}, "notes": ["Only the nearest neighbours are listed, so longer bonds may be left out."], "caution": "Some of these results are doubtful; see the notes after them.", "values": {"host_band_gap_eV": 1.4, "stable_charges": [0, -1], "further_charges_may_be_stable": true, "transition_levels": [{"charges": "0/-1", "above_valence_band_eV": 0.4, "below_conduction_band_eV": 0.99}], "formation_energy_with_fermi_level_at_valence_band_top_eV": {"0": 3.04, "-1": 3.45}, "formation_energy_with_fermi_level_in_mid_gap_eV": 2.75, "growth_for_these_energies": {"favours_the_defect": "most", "chemical_potentials_from_elements_at_0_K_eV": {"N": -1.15, "Se": -0.23}, "in_equilibrium_with": ["the phases into which the crystal would decompose, in its place", "solid MgSe from the Materials Project", "solid Y₂Se₃ from the Materials Project", "solid MgAl₂Se₄ (structure by analogy)", "solid AlN from the Materials Project", "solid Y₈Se₁₅ (structure by analogy)"]}, "unpaired_electrons": {"0": 1, "-1": 0}}, "structure": {"cell": {"a": 7.867, "b": 7.874, "c": 11.121}, "sites": [["Y", "4c", 0.25, 0.25, 0.25], ["Mg", "4a", 0, 0, 0], ["Al", "4e", 0, 0.25, 0.619], ["Se", "8h", 0, 0.0065, 0.7524], ["Se", "8i", 0.2408, 0.25, 0.9963]], "relaxed_in": "r²SCAN+rVV10", "starting_structure": "a calculated one from the Alexandria database"}, "ground_state": {"method": "r²SCAN+rVV10", "program": "our DFT code", "energy_above_hull_meV_per_atom": 58, "magnetic_order": "none"}, "notes_on_the_results": {"notes": ["Charges from +1 to −1 were calculated, in a supercell of 56 atoms whose images lie 11.1 Å apart. There, at one mean-value k-point, away from Γ, VASP relaxed ten defect structures with PBEsol, and then, with r²SCAN+rVV10, the best at each charge that the defect held. A relaxation stops, often at its first step in the second functional, once it is predicted to gain under 4 meV more in the first or 8 meV in the second, and that gain is counted. One that runs out of steps may have up to 50 meV left. The size correction (after Kumagai and Oba) uses a static permittivity of 11.8 to 13.5 by axis. Of two sites it is on the one that is lowest at a charge of −1, by 0.40 eV in PBEsol. Its other charges were started only there, and on another site its levels may differ.", "Aligned by the mean electrostatic potential, HSE06's valence-band top lies 0.32 eV below r²SCAN+rVV10's, and its conduction-band bottom 0.05 eV above r²SCAN+rVV10's, whose gap is 1.03 eV with the supercell's settings. Unless it is said below, a deep level stays put while those edges move, so its depth changes by that edge's shift.", "At the level (0/−1) the hole is localised on a single Se (one with 1 Al, 1 Mg and 2 Y neighbours), though it is at the point of spreading. Its energy is taken from the orbital that it empties, in the distorted cell with that orbital filled, since r²SCAN would spread it out, and moves with the valence-band top from r²SCAN to HSE06. In our tests holes that spread this far over their neighbours came out 0.2 to 0.3 eV too deep in a cell of the usual size. It isn't known whether the defect can turn positive, since no starting structure put a second hole into the first one's distortion.", "At a charge of −1, it has 1 Al at 1.87 Å, 1 Mg at 2.19 Å and 2 Y at 2.30 Å, where Se had 1 Al at 2.42 Å, 1 Mg at 2.75 Å and 2 Y at 2.82 Å. At a charge of 0 the defect has the localised hole. 34% of its orbital is on one Se, with 25% in all on two more Se nearby. The first Se's bond to Al, of 2.43 Å, lengthens by 0.06 Å, its bond to Mg, of 2.74 Å, lengthens by 0.06 Å, and its 2 bonds to Y, of 2.89 Å, lengthen by 0.12 Å.", "These energies put the crystal 58 meV per atom above its competing phases of other formulas, so it is taken as level with them, which narrows the chemical potentials' range or fixes them.", "The following capture's numbers are only for information, and aren't settled, since the carrier is loosely trapped, and in GaN such a one's emission came out 0.8 eV too low. At a charge of 0 the defect can capture an electron from the conduction-band bottom, which frees 0.99 eV. The atoms then move, by 2.5 amu^½ Å in mass-weighted distance, and give 0.37 eV to phonons, so the emission peaks at 0.62 eV. Of that relaxation, 0.15 eV is the correction for the cell's size, mostly for the ions' polarisation beyond it. The motion and its forces are only those within the cell. By the forces that set off that motion, the phonons' mean energy is 26 meV, and so the Huang–Rhys factor is 14. That makes the band 0.23 eV wide at half its height in the cold, and 0.34 eV at 300 K. The two states' parabolas cross 0.26 eV up, which is the classical barrier to capture without light. Any error in HSE06's gap passes into these energies.", "With the Fermi level at the valence-band top, the formation energy is 4.22 eV at a charge of +1. By these runs that charge is never stable, and in a larger cell the defect may not keep it.", "N₂ is taken as no richer than at 1000 K and 1 bar, and all else is at 0 K. No growth is in equilibrium with so unstable a crystal. Its own atoms' chemical potentials are on average 0.06 eV higher than those that are used, and one element's may be many times that, which would shift the formation energies, but not the levels.", "The remaining notes are on the crystal's structure and ground state.", "At its size, the gap in r²SCAN+rVV10 is typically 20 to 40% too narrow, by our tests, and can be under half the real one."]}, "run_times": {"this_property": ["Our DFT code, r²SCAN single point, 2 runs (14 atoms): 8 s (3×3×3 k-mesh) and 18 s (5×5×5 k-mesh) on 4 vCPUs (AMD EPYC).", "Our DFT code, r²SCAN single point with band energies (14 atoms, 3×3×3 k-mesh, bands at 47 k-points): 10 s on 16 vCPUs (AMD EPYC).", "Our DFT code, r²SCAN single point with band energies, 2 runs (14 atoms): 11 s (3×3×3 k-mesh, bands at 5 k-points) and 13 s (4×4×4 k-mesh, bands at 4 k-points) on 4 vCPUs.", "Our DFT code, HSE06 single point (14 atoms, 48 k-points): 2.2 min on 16 vCPUs (Intel Xeon).", "Our DFT code, r²SCAN DFPT Γ-point phonons, permittivity and Born charges with their ground state (14 atoms, 72 k-points, further k-points of its own for the field's response): 60 s on 16 vCPUs (AMD EPYC).", "pydefect, finite-size charge corrections, 18 runs: 2 to 3 s each on 4 vCPUs (Intel Xeon), summing to 42 s.", "Its runs, timed or not, include those on the perfect crystal, and any on an element, but not those behind its hull of competing phases."]}}